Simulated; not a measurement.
{"formula": "RbCrMoF6", "space_group": "C2/c", "property": "relaxed structure and formation energy", "method": {"name": "r²SCAN+U (U = 1 eV on Cr and 2.7 eV on Mo)", "program": "dft", "known_error": "On oxides and halides with a U in our tests, it missed measured formation enthalpies by 0.03 eV per atom and volumes by 1% on average. Its competing phases and elements may have used any of our builds. Put on one zero, their energies agreed within 0.13 meV per atom in nine of ten, but about one magnetic run in fifty ended in another state."}, "notes": ["A learned potential took the relaxation's first steps, and DFT finished it. No distortion of lower symmetry was looked for, except any that an order of spins or orbitals brings, so the crystal may be unstable against one.", "The hull is built from a list of measured and predicted phases of these elements, in the same method. Most of those were relaxed by a learned potential and then loosely by DFT, which in a few left the potential's cell as it was.", "The energies of the metals with a U, and of O₂, F₂ and Cl₂, each have a shift that is fitted to measured formation enthalpies.", "In our tests on fluorides of Cr and Co, the method favoured the metal's higher valence by about 0.2 eV per metal atom, which bears on the energy above the hull.", "A label such as F1 counts that element's sites, in the structure's order.", "The formation energy is relative to bcc Rb, Cr's fitted energy, Mo's fitted energy and F₂'s fitted energy.", "Our list of phases has no other structure of this formula, so none was compared.", "Its gap is called direct or indirect in the zone of the magnetic cell, which is twice as large as the crystal's primitive cell and folds its bands.", "The gap in r²SCAN+U may be too narrow, but a U on Mo or W can also open a gap in a crystal that is really a metal.", "r²SCAN+U can choose the wrong magnetic order, or give one to a crystal that really has none.", "With a U, an order of the d orbitals can distort a crystal far more than it really does."], "caution": "Some of these results are doubtful; see the notes after them.", "values": {"formation_energy_eV_per_atom": -2.809, "energy_above_hull_meV_per_atom": 91, "band_gap_eV": 2.24, "gap_is_direct": true, "least_direct_gap_eV": 2.24, "density_g_per_cm3": 3.51, "volume_Å3_per_atom": 18.24, "magnetic_order": "antiferromagnetic", "kind_of_order_is_decided_in_this_method": true, "net_moment_μB_per_formula_unit": 0.0, "dimensions_of_bonding": 3, "is_polar": false, "nearest_neighbours_Å": {"Cr–F": 2.01, "Mo–F": 2.03, "Rb–F": 2.77}, "neighbours": {"Rb": "6 F (2 at 2.77, 2 at 2.82 and 2 at 2.83 Å) [RbF₆ octahedron, angles 77 to 103°]", "Cr": "6 F (2 at 2.01, 2 at 2.02 and 2 at 2.36 Å) [CrF₆ octahedron, uneven bonds, angles 75 to 98°]", "Mo": "6 F (2 at 2.03, 2 at 2.09 and 2 at 2.11 Å) [MoF₆ octahedron, angles 78 to 97°]", "F1": "1 Cr at 2.01 Å, 1 Mo at 2.11 Å (Cr–F–Mo 100°) and 1 Rb at 2.82 Å", "F2": "1 Mo at 2.03 Å, 1 Cr at 2.36 Å (Mo–F–Cr 97°) and 1 Rb at 2.77 Å", "F3": "1 Cr at 2.02 Å, 1 Mo at 2.09 Å (Cr–F–Mo 107°) and 1 Rb at 2.83 Å"}, "shortest_distances_of_other_pairs_Å": {"Cr–Mo": 3.16}, "lowest_mixture_of_other_formulas": [{"formula": "Rb2Cr5F17", "space_group": "Cmcm", "share_of_atoms": 0.333, "formation_energy_eV_per_atom": -3.085}, {"formula": "Rb2CrF5", "space_group": "Pnma", "share_of_atoms": 0.333, "formation_energy_eV_per_atom": -3.13, "structure_is_from": "the Materials Project"}, {"formula": "MoF3", "space_group": "R-3c", "share_of_atoms": 0.296, "formation_energy_eV_per_atom": -2.795, "structure_is_from": "the Materials Project"}, {"formula": "Mo", "share_of_atoms": 0.037}], "energy_above_that_mixture_meV_per_atom": 91}, "structure": {"cell": {"a": 5.801, "b": 9.45, "c": 11.983, "beta": 91.69}, "sites": [["Rb", "4a", 0, 0, 0], ["Cr", "4e", 0, 0.3214, 0.25], ["Mo", "4e", 0, 0.6555, 0.25], ["F", "8f", 0.1323, 0.4819, 0.3419], ["F", "8f", 0.1569, 0.1986, 0.8503], ["F", "8f", 0.1873, 0.1716, 0.3315]], "relaxed_in": "r²SCAN+U (U = 1 eV on Cr and 2.7 eV on Mo)", "before_relaxation": {"source": "a calculated one from the Alexandria database", "space_group": "P-31c", "cell": {"a": 5.738, "c": 12.001}, "sites": [["Rb", "2b", 0, 0, 0], ["Cr", "2c", "1/3", "2/3", 0.25], ["Mo", "2d", "2/3", "1/3", 0.25], ["F", "12i", 0.0047, 0.3724, 0.6572]]}}, "notes_on_the_results": {"notes": ["The crystal's relaxation began in space group P-31c with 18 atoms in the primitive cell, and didn't keep that symmetry.", "Through its 6 F, Cr shares edges with 3 Mo. Through its 6 F, Mo shares edges with 3 Cr. That count leaves out Rb.", "The lowest calculated mixture of competing phases rests on the fitted energy of Mo, with which that metal's compounds are usually off by 0.1 eV for each of its atoms, and seldom by over 0.3. Alloys and other metal-rich compounds of Mo are left out in r²SCAN+U, and one of them might lower the mixture.", "Occupations of the d shells' natural orbitals, out of 1 for each spin, with U = 1 eV on Cr and 2.7 eV on Mo: Cr, majority 0.99 × 2, 0.98, 0.96, 0.17 and minority 0.12, 0.07, 0.05, 0.04, 0.03; Mo, majority 0.98 × 3, 0.23, 0.22 and minority 0.20, 0.19, 0.10, 0.09, 0.08.", "The electrons with a U may settle in several states, and this is the lowest that a search found in this cell. The orbitals with a U have less symmetry than the starting structure, and the atoms were free to follow."]}, "run_times": {"relaxation_and_ground_state": ["The learned potential PET-OMat, first guess at the structure, which DFT may not use (18 atoms): 8 s on 4 vCPUs (AMD EPYC).", "r²SCAN+U single point (18 atoms, 32 k-points, spin-polarised): 48 s on 4 vCPUs (Intel Xeon).", "r²SCAN+U search for the lowest filling of the orbitals, 3 runs (spin-polarised, light settings): from 23 s (36 atoms, 4 k-points) to 6.9 min (18 atoms, 12 k-points) on 4 vCPUs (Intel Xeon), summing to 9.2 min.", "r²SCAN+U single point, 19 runs (spin-polarised): from 29 s (18 atoms, 32 k-points, light settings) to 76 s (18 atoms, 32 k-points) on 4 vCPUs (Intel Xeon), summing to 13 min.", "r²SCAN+U single point, 18 runs (spin-polarised): from 8 s (36 atoms, 16 k-points, light settings) to 35 s (36 atoms, 60 k-points) on 16 vCPUs, summing to 4.8 min.", "r²SCAN+U relaxation, 4 runs (spin-polarised): from 35 s (18 atoms, 32 k-points, 8 steps) to 89 s (36 atoms, 60 k-points, 6 steps) on 16 vCPUs (Intel Xeon), summing to 3.8 min.", "r²SCAN+U single point with band energies, 2 runs (36 atoms, 60 k-points, spin-polarised): 46 s (bands at 70 k-points) and 70 s (bands at 20 k-points) on 16 vCPUs.", "Together these used 4.4 vCPU-hours."]}}